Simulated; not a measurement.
{"material": "amorphous Zr₀.₈Si₀.₂O₂ on Si", "family": "amorphous insulators on silicon, germanium and other cubic channels", "design": {"channel": "Si", "host": "Zr", "guest": "Si", "share": 0.2, "nitrogen": 0}, "what": "one periodic stack of amorphous Zr₀.₈Si₀.₂O₂ and Si(001), with two interfaces", "formula": "Zr32O96Si96", "method": "A stack is periodic, with two abrupt interfaces on Si(001), and has no native oxide, interlayer, hydrogen or fixed charge. The insulator has just enough extra anions to take the electrons of the faces' cut bonds. The insulator was melted and quenched between the faces by the learned potential PET-MAD, with every mass set to 25 u, under restraints that keep the channel whole, its back bonds free of anions, the anions apart and the film unpolarised. Then r²SCAN relaxed it for up to about eight steps at one k-point, with the channel's inner planes held, and lined up the two sides by the potentials at their atoms. The insulator's edges are medians over 6 cells of the glass alone, which PET-MAD quenched and r²SCAN relaxed. They are from PBE0 with 1/ε∞ of exact exchange, in one snapshot of PET-MAD's zero-point and 300 K vibrations. The channel's edges are HSE06's at r²SCAN's lattice, with the valence edge raised as spin–orbit coupling raises r²SCAN's. The code is our DFT code, but for the channel's lattice and spin–orbit shift and the glass's ε∞, which are VASP's.", "check_against_measurements": {"summary": "This method failed its check, against internal photoemission from one group on 12 channels and photoemission from seven groups on silicon. Between channels, a change in the insulator's conduction edge over the channel's valence edge was 0.68 eV off (root mean square), where 0.5 was allowed and predicting no change gives 0.70. A change of insulator was 0.69 eV off for electrons, against 0.64, and 0.87 for holes, against 0.92. Without silica, both were about twice as far off as predicting no change. Against internal photoemission, the conduction edges of insulators other than silica lay 0.5 eV too low on silicon, on average, and 0.5 eV too high on germanium. Barriers for holes were 0.7 eV too high on average, and Al₂O₃'s and HfO₂'s on silicon 0.9 to 2.3 eV too high. Nine of the alloy channels weren't compared, SiGe among them. The channel's gap, which the barrier for electrons subtracts, is unchecked, as are the density, the permittivity and the bonds.", "properties": {}}, "caveats": ["The potential feels no long-range field, and it sets where the ions near the interface end up, and so the interface's dipole. Melting eight pairs again in r²SCAN moved their mean barriers by up to 0.7 eV, and the standard errors leave that out.", "A stack has a gap if r²SCAN gives it over 0.3 eV at its one k-point. The others are averaged in, and the mean is unsound if they are the majority.", "By our own rule, a cell is partly crystallised if its cations' strongest Bragg peak is over half a perfect crystal's. Glassy ones have 0.15 to 0.4 of it, and some lie between.", "The hybrid's gaps of these glasses can miss those of real films by about 2 eV either way. Silica's is 9.9 eV against a measured 8.9 (Afanas'ev and Stesmans, 2000)."], "why_null": "On silicon, melts by this potential put the conduction edges of Al₂O₃, AlN and ZrO₂ 0.9 to 1.7 eV below those from internal photoemission, so such melts' barriers are left null where the cations are mostly Al or mostly Zr.", "against_photoemission": "This very pair wasn't compared. In the check's ZrO₂ on Si, the insulator's conduction edge over the channel's valence edge is 0.57 eV below the median of 3 series of measurements (whose values span 1.0 eV), and the barrier for holes is 0.30 eV above the median of 3 series of measurements (whose values span 0.6 eV). This design may miss by another amount.", "this_stack": {"electron_barrier_ev": null, "hole_barrier_ev": null, "r2scan_gap_at_one_k_point_ev": 1.197}, "mean_of_all_stacks": {"electron_barrier_ev": null, "hole_barrier_ev": null, "percent_with_a_gap": 100.0}, "partly_crystallised": false, "strongest_bragg_peak_of_the_cations": 0.25, "mean_atom_of_the_channel_faces": {"bonds_to_insulator_anions": 2.0, "bonds_to_insulator_cations": 0.0, "bonds_along_the_face": 0.0, "share_with_under_four_bonds": 0.0}, "largest_force_left_ev_angstrom": 0.064, "quench_ps": 14.1, "structure_from_learned_potential": {"lattice_angstrom": [[10.88, 0.0, 0.0], [0.0, 10.88, 0.0], [0.0, 0.0, 31.618]], "sites_fractional": [["Si", 0.0171, 0.0286, 0.4318], ["Si", 0.2269, 0.2333, 0.4296], ["Si", 0.0196, 0.5227, 0.4312], ["Si", 0.2354, 0.7246, 0.4324], ["Si", 0.5242, 0.0256, 0.4302], ["Si", 0.7452, 0.2239, 0.4293], ["Si", 0.5235, 0.5164, 0.4289], ["Si", 0.7256, 0.7277, 0.4299], ["Si", 0.1207, 0.3756, 0.3877], ["Si", 0.3751, 0.1273, 0.3884], ["Si", 0.1263, 0.8757, 0.3922], ["Si", 0.3777, 0.6235, 0.3875], ["Si", 0.6348, 0.3739, 0.3886], ["Si", 0.88, 0.1219, 0.3839], ["Si", 0.6232, 0.8751, 0.3882], ["Si", 0.876, 0.6277, 0.3882], ["Si", 1.0, 0.2527, 0.3431], ["Si", 0.2505, 0.9981, 0.3461], ["Si", 0.0018, 0.7544, 0.3459], ["Si", 0.2501, 0.499, 0.3448], ["Si", 0.5021, 0.2526, 0.3453], ["Si", 0.7497, 0.9966, 0.3439], ["Si", 0.4986, 0.7516, 0.3445], ["Si", 0.7539, 0.5005, 0.3446], ["Si", 0.125, 0.125, 0.3011], ["Si", 0.375, 0.375, 0.3011], ["Si", 0.125, 0.625, 0.3011], ["Si", 0.375, 0.875, 0.3011], ["Si", 0.625, 0.125, 0.3011], ["Si", 0.875, 0.375, 0.3011], ["Si", 0.625, 0.625, 0.3011], ["Si", 0.875, 0.875, 0.3011], ["Si", 0.0, 0.0, 0.2581], ["Si", 0.25, 0.25, 0.2581], ["Si", 0.0, 0.5, 0.2581], ["Si", 0.25, 0.75, 0.2581], ["Si", 0.5, 0.0, 0.2581], ["Si", 0.75, 0.25, 0.2581], ["Si", 0.5, 0.5, 0.2581], ["Si", 0.75, 0.75, 0.2581], ["Si", 0.125, 0.375, 0.2151], ["Si", 0.375, 0.125, 0.2151], ["Si", 0.125, 0.875, 0.2151], ["Si", 0.375, 0.625, 0.2151], ["Si", 0.625, 0.375, 0.2151], ["Si", 0.875, 0.125, 0.2151], ["Si", 0.625, 0.875, 0.2151], ["Si", 0.875, 0.625, 0.2151], ["Si", 0.0, 0.25, 0.172], ["Si", 0.25, 0.0, 0.172], ["Si", 0.0, 0.75, 0.172], ["Si", 0.25, 0.5, 0.172], ["Si", 0.5, 0.25, 0.172], ["Si", 0.75, 0.0, 0.172], ["Si", 0.5, 0.75, 0.172], ["Si", 0.75, 0.5, 0.172], ["Si", 0.125, 0.125, 0.129], ["Si", 0.375, 0.375, 0.129], ["Si", 0.125, 0.625, 0.129], ["Si", 0.375, 0.875, 0.129], ["Si", 0.625, 0.125, 0.129], ["Si", 0.875, 0.375, 0.129], ["Si", 0.625, 0.625, 0.129], ["Si", 0.875, 0.875, 0.129], ["Si", 0.9974, 0.0025, 0.0867], ["Si", 0.2479, 0.2509, 0.0857], ["Si", 0.9928, 0.5041, 0.0888], ["Si", 0.2552, 0.7453, 0.0863], ["Si", 0.4975, 0.0002, 0.0832], ["Si", 0.7421, 0.2597, 0.0854], ["Si", 0.4971, 0.5025, 0.0823], ["Si", 0.7438, 0.7538, 0.0844], ["Si", 0.1129, 0.3772, 0.0477], ["Si", 0.3663, 0.1281, 0.0402], ["Si", 0.1263, 0.873, 0.0477], ["Si", 0.3686, 0.6215, 0.0369], ["Si", 0.62, 0.3827, 0.0363], ["Si", 0.8697, 0.1309, 0.046], ["Si", 0.6193, 0.8702, 0.0371], ["Si", 0.8689, 0.623, 0.0446], ["Si", 0.9734, 0.2754, 0.003], ["Si", 0.2541, 0.9788, 0.001], ["Si", 0.0193, 0.7291, 0.008], ["Si", 0.2068, 0.5106, 0.001], ["Si", 0.5116, 0.2286, 0.996], ["Si", 0.7292, 0.0297, 0.0023], ["Si", 0.4643, 0.7723, 0.9909], ["Si", 0.7741, 0.4915, 0.9945], ["O", 0.8176, 0.1907, 0.799], ["O", 0.7471, 0.1548, 0.8813], ["O", 0.3577, 0.8011, 0.5597], ["Zr", 0.3191, 0.4567, 0.8287], ["Zr", 0.4934, 0.0882, 0.5318], ["O", 0.4816, 0.7386, 0.9411], ["O", 0.3317, 0.6286, 0.8593], ["O", 0.5159, 0.8528, 0.8205], ["O", 0.6318, 0.6699, 0.8722], ["O", 0.4957, 0.3881, 0.8184], ["O", 0.1267, 0.1277, 0.4422], ["Zr", 0.5892, 0.4773, 0.6594], ["O", 0.1265, 0.9111, 0.5847], ["O", 0.4679, 0.4593, 0.4712], ["Zr", 0.6046, 0.0529, 0.6362], ["Zr", 0.1265, 0.232, 0.5867], ["Zr", 0.7628, 0.0021, 0.7718], ["O", 0.3756, 0.6479, 0.6275], ["Zr", 0.4439, 0.0283, 0.8255], ["O", 0.5323, 0.4742, 0.592], ["O", 0.7344, 0.4095, 0.8729], ["O", 0.4795, 0.2785, 0.5393], ["O", 0.5345, 0.6434, 0.7874], ["O", 0.8741, 0.621, 0.6758], ["Zr", 0.298, 0.9604, 0.5919], ["O", 0.6807, 0.9032, 0.6633], ["Zr", 0.6437, 0.3257, 0.575], ["O", 0.2612, 0.1488, 0.7073], ["O", 0.1276, 0.0698, 0.8395], ["O", 0.1846, 0.3938, 0.7038], ["Zr", 0.7953, 0.293, 0.7439], ["O", 0.9191, 0.3414, 0.7003], ["O", 0.633, 0.7357, 0.5443], ["O", 0.1304, 0.7007, 0.6466], ["Zr", 0.8507, 0.1043, 0.5189], ["Zr", 0.7801, 0.5802, 0.8858], ["O", 0.3674, 0.9259, 0.8768], ["Zr", 0.1493, 0.336, 0.9102], ["O", 0.3081, 0.8592, 0.6592], ["O", 0.5443, 0.2428, 0.6301], ["O", 0.635, 0.3579, 0.7134], ["Si", 0.3008, 0.48, 0.7117], ["O", 0.6174, 0.1243, 0.9907], ["O", 0.933, 0.5884, 0.8297], ["Zr", 0.4638, 0.7419, 0.8779], ["O", 0.9854, 0.9655, 0.9025], ["O", 0.8765, 0.7225, 0.5463], ["Zr", 0.3228, 0.9618, 0.7182], ["O", 0.2705, 0.1683, 0.904], ["O", 0.2218, 0.4128, 0.9629], ["O", 0.2091, 0.3592, 0.5563], ["O", 0.407, 0.419, 0.6788], ["O", 0.602, 0.08, 0.7979], ["O", 0.9733, 0.5455, 0.5927], ["O", 0.6304, 0.1294, 0.439], ["Zr", 0.0841, 0.2302, 0.7027], ["O", 0.9308, 0.8408, 0.6373], ["O", 0.2748, 0.2978, 0.4723], ["O", 0.7883, 0.1047, 0.7199], ["Si", 0.2788, 0.7082, 0.5284], ["Zr", 0.3541, 0.3963, 0.5171], ["O", 0.3473, 0.3791, 0.8889], ["Zr", 0.0367, 0.2368, 0.8166], ["O", 0.7711, 0.9416, 0.5374], ["Zr", 0.0161, 0.7455, 0.7024], ["O", 0.9558, 0.8092, 0.9699], ["O", 0.2796, 0.6264, 0.7019], ["O", 0.8142, 0.2352, 0.4745], ["Zr", 0.5056, 0.6575, 0.5817], ["O", 0.0535, 0.1467, 0.7589], ["Zr", 0.1951, 0.9837, 0.8942], ["O", 0.6748, 0.1612, 0.5471], ["O", 0.1447, 0.8784, 0.7284], ["O", 0.9942, 0.2485, 0.8787], ["O", 0.7144, 0.4006, 0.7886], ["O", 0.3612, 0.4645, 0.7583], ["O", 0.2868, 0.758, 0.4798], ["O", 0.9443, 0.0035, 0.4753], ["Zr", 0.9158, 0.4539, 0.6465], ["O", 0.9143, 0.9468, 0.7976], ["O", 0.1124, 0.6243, 0.9878], ["O", 0.9263, 0.7198, 0.8934], ["Zr", 0.8746, 0.0012, 0.6657], ["Zr", 0.0298, 0.758, 0.5913], ["Si", 0.4004, 0.2445, 0.9023], ["Zr", 0.7197, 0.7371, 0.6878], ["O", 0.3136, 0.0148, 0.7816], ["O", 0.3652, 0.5853, 0.5357], ["O", 0.9816, 0.1736, 0.5541], ["O", 0.6145, 0.5939, 0.7107], ["O", 0.1851, 0.0085, 0.9571], ["O", 0.2731, 0.1504, 0.6211], ["O", 0.8691, 0.3759, 0.9873], ["Zr", 0.0988, 0.6605, 0.8606], ["O", 0.1386, 0.7961, 0.9103], ["O", 0.4689, 0.2576, 0.9474], ["O", 0.7614, 0.4343, 0.5429], ["O", 0.8061, 0.0196, 0.9589], ["O", 0.0027, 0.6229, 0.7479], ["O", 0.6698, 0.8304, 0.7535], ["Zr", 0.381, 0.2242, 0.6654], ["O", 0.6247, 0.6219, 0.4414], ["O", 0.4877, 0.9911, 0.4788], ["O", 0.6311, 0.6557, 0.6346], ["O", 0.7743, 0.7749, 0.4757], ["Si", 0.993, 0.8249, 0.9214], ["Si", 0.7565, 0.7999, 0.5262], ["Zr", 0.8891, 0.1247, 0.9157], ["O", 0.1521, 0.5524, 0.8063], ["O", 0.7571, 0.557, 0.9487], ["Si", 0.5384, 0.7855, 0.7739], ["O", 0.7456, 0.4034, 0.6305], ["O", 0.4665, 0.0646, 0.6825], ["O", 0.1405, 0.8168, 0.8267], ["Si", 0.0095, 0.5333, 0.7892], ["O", 0.1322, 0.6182, 0.441], ["O", 0.0535, 0.3278, 0.6333], ["Zr", 0.5611, 0.4745, 0.7645], ["Zr", 0.6676, 0.2721, 0.8401], ["O", 0.4881, 0.1813, 0.8661], ["O", 0.3129, 0.0725, 0.5434], ["O", 0.4367, 0.8328, 0.7401], ["Zr", 0.9028, 0.5365, 0.5345], ["O", 0.03, 0.0932, 0.6661], ["O", 0.7752, 0.1065, 0.628], ["O", 0.1399, 0.6847, 0.5437], ["O", 0.3661, 0.8848, 0.9895], ["O", 0.9737, 0.3895, 0.7807], ["Si", 0.2792, 0.7097, 0.6584], ["O", 0.191, 0.321, 0.8309], ["O", 0.874, 0.8548, 0.7147], ["Zr", 0.0963, 0.9515, 0.7902], ["O", 0.5013, 0.9916, 0.588], ["O", 0.1069, 0.5002, 0.8917], ["O", 0.9653, 0.4906, 0.478], ["O", 0.0216, 0.2267, 0.9566]]}, "structure_after_r2scan": {"lattice_angstrom": [[10.88, 0.0, 0.0], [0.0, 10.88, 0.0], [0.0, 0.0, 31.618]], "sites_fractional": [["Si", 0.0174, 0.0263, 0.4307], ["Si", 0.2284, 0.2276, 0.4285], ["Si", 0.0223, 0.5208, 0.43], ["Si", 0.2359, 0.7221, 0.4317], ["Si", 0.522, 0.0238, 0.4294], ["Si", 0.7416, 0.2206, 0.4301], ["Si", 0.5248, 0.5183, 0.4268], ["Si", 0.7263, 0.7264, 0.4299], ["Si", 0.123, 0.3735, 0.3878], ["Si", 0.3755, 0.1248, 0.3872], ["Si", 0.127, 0.8738, 0.3923], ["Si", 0.378, 0.6243, 0.3866], ["Si", 0.6357, 0.3726, 0.389], ["Si", 0.8778, 0.1212, 0.3846], ["Si", 0.6247, 0.8745, 0.3886], ["Si", 0.8768, 0.6268, 0.3884], ["Si", 0.9992, 0.2518, 0.3433], ["Si", 0.2496, 0.9966, 0.3454], ["Si", 0.0019, 0.7535, 0.3456], ["Si", 0.25, 0.4985, 0.3443], ["Si", 0.5027, 0.2523, 0.345], ["Si", 0.7496, 0.9966, 0.3437], ["Si", 0.4995, 0.7523, 0.344], ["Si", 0.7539, 0.4998, 0.3445], ["Si", 0.125, 0.125, 0.3011], ["Si", 0.375, 0.375, 0.3011], ["Si", 0.125, 0.625, 0.3011], ["Si", 0.375, 0.875, 0.3011], ["Si", 0.625, 0.125, 0.3011], ["Si", 0.875, 0.375, 0.3011], ["Si", 0.625, 0.625, 0.3011], ["Si", 0.875, 0.875, 0.3011], ["Si", 0.0, 0.0, 0.2581], ["Si", 0.25, 0.25, 0.2581], ["Si", 0.0, 0.5, 0.2581], ["Si", 0.25, 0.75, 0.2581], ["Si", 0.5, 0.0, 0.2581], ["Si", 0.75, 0.25, 0.2581], ["Si", 0.5, 0.5, 0.2581], ["Si", 0.75, 0.75, 0.2581], ["Si", 0.125, 0.375, 0.2151], ["Si", 0.375, 0.125, 0.2151], ["Si", 0.125, 0.875, 0.2151], ["Si", 0.375, 0.625, 0.2151], ["Si", 0.625, 0.375, 0.2151], ["Si", 0.875, 0.125, 0.2151], ["Si", 0.625, 0.875, 0.2151], ["Si", 0.875, 0.625, 0.2151], ["Si", 0.0, 0.25, 0.172], ["Si", 0.25, 0.0, 0.172], ["Si", 0.0, 0.75, 0.172], ["Si", 0.25, 0.5, 0.172], ["Si", 0.5, 0.25, 0.172], ["Si", 0.75, 0.0, 0.172], ["Si", 0.5, 0.75, 0.172], ["Si", 0.75, 0.5, 0.172], ["Si", 0.125, 0.125, 0.129], ["Si", 0.375, 0.375, 0.129], ["Si", 0.125, 0.625, 0.129], ["Si", 0.375, 0.875, 0.129], ["Si", 0.625, 0.125, 0.129], ["Si", 0.875, 0.375, 0.129], ["Si", 0.625, 0.625, 0.129], ["Si", 0.875, 0.875, 0.129], ["Si", 0.9987, 0.0016, 0.0869], ["Si", 0.2499, 0.2496, 0.086], ["Si", 0.9937, 0.5033, 0.089], ["Si", 0.2553, 0.7456, 0.0866], ["Si", 0.4989, 0.9994, 0.0831], ["Si", 0.7441, 0.2582, 0.0855], ["Si", 0.4985, 0.5015, 0.0828], ["Si", 0.7445, 0.7535, 0.0846], ["Si", 0.1159, 0.3765, 0.0485], ["Si", 0.3686, 0.1278, 0.0397], ["Si", 0.1271, 0.8728, 0.0475], ["Si", 0.3716, 0.6227, 0.0379], ["Si", 0.6215, 0.3812, 0.0366], ["Si", 0.873, 0.1301, 0.0459], ["Si", 0.6225, 0.8707, 0.0364], ["Si", 0.8706, 0.6241, 0.0448], ["Si", 0.9757, 0.2771, 0.0043], ["Si", 0.2569, 0.9771, 0.0013], ["Si", 0.023, 0.727, 0.0081], ["Si", 0.2118, 0.5117, 0.0033], ["Si", 0.5176, 0.2259, 0.9963], ["Si", 0.7348, 0.0291, 0.002], ["Si", 0.4661, 0.772, 0.9924], ["Si", 0.7761, 0.4898, 0.9964], ["O", 0.8212, 0.1804, 0.798], ["O", 0.764, 0.1585, 0.8822], ["O", 0.3626, 0.7988, 0.5589], ["Zr", 0.3355, 0.4498, 0.827], ["Zr", 0.4871, 0.0891, 0.5289], ["O", 0.4852, 0.7322, 0.9427], ["O", 0.3391, 0.6216, 0.8599], ["O", 0.5162, 0.842, 0.8201], ["O", 0.6388, 0.6708, 0.8738], ["O", 0.5125, 0.3796, 0.8177], ["O", 0.1251, 0.1263, 0.4425], ["Zr", 0.6059, 0.471, 0.6587], ["O", 0.1326, 0.9008, 0.5853], ["O", 0.4649, 0.4595, 0.4685], ["Zr", 0.6154, 0.0447, 0.6301], ["Zr", 0.1363, 0.2272, 0.5823], ["Zr", 0.7763, 0.9924, 0.7712], ["O", 0.3767, 0.6353, 0.6241], ["Zr", 0.4522, 0.021, 0.8246], ["O", 0.5446, 0.4688, 0.5921], ["O", 0.7455, 0.4107, 0.872], ["O", 0.484, 0.2798, 0.5379], ["O", 0.5444, 0.6333, 0.7873], ["O", 0.879, 0.614, 0.6751], ["Zr", 0.302, 0.9542, 0.5918], ["O", 0.69, 0.8986, 0.6611], ["Zr", 0.6486, 0.3175, 0.5735], ["O", 0.2763, 0.1349, 0.7069], ["O", 0.1487, 0.0587, 0.8383], ["O", 0.2075, 0.3771, 0.7003], ["Zr", 0.8119, 0.2852, 0.7435], ["O", 0.938, 0.3342, 0.7002], ["O", 0.6418, 0.7306, 0.5452], ["O", 0.1366, 0.6878, 0.6465], ["Zr", 0.8543, 0.0973, 0.5183], ["Zr", 0.7854, 0.5801, 0.8883], ["O", 0.3771, 0.9213, 0.8776], ["Zr", 0.1622, 0.3308, 0.9146], ["O", 0.3156, 0.8461, 0.6575], ["O", 0.5553, 0.2336, 0.6285], ["O", 0.6543, 0.3514, 0.713], ["Si", 0.3191, 0.4688, 0.7098], ["O", 0.6226, 0.1219, 0.989], ["O", 0.9526, 0.587, 0.8269], ["Zr", 0.468, 0.7376, 0.8798], ["O", 0.9948, 0.9585, 0.901], ["O", 0.8838, 0.7107, 0.5452], ["Zr", 0.3353, 0.9491, 0.7158], ["O", 0.2822, 0.164, 0.9047], ["O", 0.2342, 0.4171, 0.9642], ["O", 0.2085, 0.3613, 0.5528], ["O", 0.4275, 0.4107, 0.6776], ["O", 0.6105, 0.0615, 0.7974], ["O", 0.9818, 0.539, 0.5925], ["O", 0.6246, 0.1294, 0.4423], ["Zr", 0.0995, 0.2177, 0.7009], ["O", 0.9441, 0.8322, 0.6384], ["O", 0.2847, 0.2831, 0.4719], ["O", 0.8028, 0.0963, 0.7194], ["Si", 0.2861, 0.7048, 0.5274], ["Zr", 0.3573, 0.3945, 0.5139], ["O", 0.3565, 0.3722, 0.8874], ["Zr", 0.0623, 0.2301, 0.8159], ["O", 0.7864, 0.9323, 0.5409], ["Zr", 0.0234, 0.7394, 0.7008], ["O", 0.9635, 0.8044, 0.9684], ["O", 0.2945, 0.6146, 0.7003], ["O", 0.8105, 0.2304, 0.4759], ["Zr", 0.5123, 0.6498, 0.5809], ["O", 0.0665, 0.1404, 0.7579], ["Zr", 0.2063, 0.9807, 0.8952], ["O", 0.6713, 0.1471, 0.549], ["O", 0.1544, 0.8688, 0.7267], ["O", 0.0207, 0.2344, 0.8782], ["O", 0.7316, 0.3947, 0.788], ["O", 0.3788, 0.4541, 0.7565], ["O", 0.2901, 0.7553, 0.4791], ["O", 0.9452, 0.9992, 0.4748], ["Zr", 0.9286, 0.4446, 0.6461], ["O", 0.9301, 0.9417, 0.7964], ["O", 0.1157, 0.6216, 0.9881], ["O", 0.9381, 0.7105, 0.8926], ["Zr", 0.8818, 0.9942, 0.6652], ["Zr", 0.0349, 0.7464, 0.5904], ["Si", 0.4126, 0.2393, 0.9016], ["Zr", 0.7262, 0.7328, 0.6877], ["O", 0.3251, 0.001, 0.7792], ["O", 0.3735, 0.5826, 0.5347], ["O", 0.9861, 0.1706, 0.5525], ["O", 0.6283, 0.586, 0.7108], ["O", 0.1854, 0.0079, 0.9575], ["O", 0.2774, 0.1493, 0.6213], ["O", 0.8726, 0.3766, 0.9876], ["Zr", 0.1135, 0.6504, 0.8597], ["O", 0.1494, 0.7903, 0.9091], ["O", 0.4763, 0.2574, 0.9473], ["O", 0.7708, 0.4221, 0.5426], ["O", 0.8145, 0.0187, 0.9587], ["O", 0.0196, 0.6099, 0.7446], ["O", 0.679, 0.821, 0.7546], ["Zr", 0.3913, 0.2147, 0.6643], ["O", 0.6249, 0.6219, 0.4426], ["O", 0.4785, 0.987, 0.4776], ["O", 0.6336, 0.6519, 0.6352], ["O", 0.776, 0.7759, 0.4757], ["Si", 0.0035, 0.8181, 0.9201], ["Si", 0.7652, 0.7935, 0.5265], ["Zr", 0.9043, 0.1202, 0.9165], ["O", 0.1691, 0.5425, 0.8048], ["O", 0.7582, 0.5552, 0.9501], ["Si", 0.5463, 0.7759, 0.7741], ["O", 0.7586, 0.3953, 0.6297], ["O", 0.4756, 0.0511, 0.6772], ["O", 0.1512, 0.8029, 0.8236], ["Si", 0.0267, 0.5258, 0.7872], ["O", 0.1336, 0.616, 0.4424], ["O", 0.0611, 0.3167, 0.6307], ["Zr", 0.5781, 0.4668, 0.7636], ["Zr", 0.6827, 0.2697, 0.8401], ["O", 0.5007, 0.1746, 0.866], ["O", 0.3072, 0.0748, 0.5449], ["O", 0.4489, 0.8202, 0.7382], ["Zr", 0.9116, 0.5241, 0.5337], ["O", 0.0405, 0.0802, 0.6663], ["O", 0.7875, 0.1001, 0.6268], ["O", 0.1484, 0.6786, 0.544], ["O", 0.3675, 0.884, 0.9874], ["O", 0.9887, 0.381, 0.7813], ["Si", 0.2858, 0.6967, 0.6567], ["O", 0.2202, 0.307, 0.8217], ["O", 0.8793, 0.8474, 0.7147], ["Zr", 0.1129, 0.9414, 0.7889], ["O", 0.501, 0.987, 0.5842], ["O", 0.1177, 0.4851, 0.8891], ["O", 0.9692, 0.4825, 0.4768], ["O", 0.0273, 0.2306, 0.9575]]}, "definitions": "The barrier for holes is the channel's valence edge less the insulator's, and that for electrons is the insulator's conduction edge less the channel's. By our own rule, the glass's valence edge passes over one filled level for every 20 anions, which in oxides usually puts it 0.2 to 0.7 eV under the highest, and with nitrogen can put it further. Its conduction edge passes over up to as many empty levels that are spread over fewer than ten atoms.", "run_times": ["r²SCAN and HSE06 on the channel's crystal in our DFT code (8 atoms): 26 s on 16 vCPUs (Intel Xeon).", "melt, quench and vibrations of the glass with PET-MAD, 6 runs (105 atoms): 1,976 to 2,163 s each on 4 vCPUs (AMD EPYC).", "r²SCAN relaxation of the glass in our DFT code, 6 runs (105 atoms): 172 to 545 s each on 16 vCPUs (AMD EPYC, Intel Xeon).", "levels of the glass in our DFT code, once with HSE06 and twice with dielectric-dependent PBE0, 6 runs (105 atoms): 219 to 463 s each on 16 vCPUs (AMD EPYC, Intel Xeon).", "melt and quench of the insulator on the channel with PET-MAD, 10 runs (224 atoms): 562 to 1,239 s each on 16 vCPUs (AMD EPYC, Intel Xeon).", "r²SCAN relaxation of the stack in our DFT code, 10 runs (224 atoms): 140 to 403 s each on 16 vCPUs (AMD EPYC, Intel Xeon)."]}